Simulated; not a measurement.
{"formula": "TiCu0.5Ir0.5Si", "space_group": "Pnma", "property": "random alloy", "of": {"alloy": "TiCu1-xIrxSi", "x": 0.5}, "method": {"name": "r²SCAN on a special quasirandom cell of 60 atoms, at 0 K and without the entropy of mixing", "program": "The DFT code, and icet 4.0 for the arrangement", "known_error": "We have no test on such alloys, and in our tests on eight alloys of two metals, the mixing energy missed the measured or fitted one by 17 meV per atom on average, and by 48 in Cu–Au."}, "notes": ["Neither end member was found to have moments, and the cell was calculated without spin.", "The formation energy is relative to ω-Ti (lower in r²SCAN than its usual form), fcc Cu, fcc Ir and diamond Si."], "values": {"mixing_energy_meV_per_atom": -2.2, "interaction_parameter_eV_per_shared_site": -0.027, "formation_energy_eV_per_atom": -0.822, "density_g_per_cm3": 8.03, "volume_Å3_per_atom": 14.05, "volume_above_vegards_law_percent": 0.2}, "structure": {"cell": {"a": 6.253, "b": 3.741, "c": 7.207}, "sites": [["Ti", "4c", 0.025, 0.25, 0.1777], [{"Cu": 0.5, "Ir": 0.5}, "4c", 0.1457, 0.25, 0.5617], ["Si", "4c", 0.2626, 0.25, 0.8754]], "relaxed_in": "r²SCAN", "starting_structure": "one between the relaxed TiCuSi and TiIrSi, both begun in the structure of TiCuSi, which is a calculated one from the Materials Project"}, "ground_state": {"method": "r²SCAN", "program": "dft", "energy_above_hull_meV_per_atom": 0}, "notes_on_the_results": {"notes": ["The mixing energy takes the end members on the cell's own k-points, and would be −2.3 meV per atom with them on their usual meshes. In our tests on small cells of metals, the k-points left errors of up to 4 meV per atom in the mixing energy.", "The structure is the supercell's average, in TiCuSi's symmetry, and the atoms lie up to 0.07 Å from its sites. A learned potential took the relaxation's first steps, and DFT finished it."]}, "run_times": {"this_property": ["r²SCAN single point, 13 runs: from 12 s (12 atoms, 240 k-points, light settings) to 67 s (24 atoms, 120 k-points, spin-polarised, light settings) on 4 vCPUs, summing to 5.8 min.", "r²SCAN relaxation (12 atoms, 240 k-points, 6 steps): 29 s on 4 vCPUs (Intel Xeon 6975P-C).", "r²SCAN single point with band energies (12 atoms, 280 k-points, bands at 246 k-points): 8 s on 16 vCPUs (AMD EPYC).", "The learned potential PET-MAD, first guess at the structure, which DFT may not use (12 atoms): 17 s on 4 vCPUs (AMD EPYC).", "r²SCAN single point, 8 runs (12 atoms): from 10 s (192 k-points, light settings) to 32 s (200 k-points, spin-polarised, light settings) on 4 vCPUs (AMD EPYC), summing to 2.8 min.", "r²SCAN single point, 7 runs: from 9 s (12 atoms, 540 k-points) to 2.8 min (60 atoms, 120 k-points) on 16 vCPUs (AMD EPYC), summing to 4.9 min.", "r²SCAN relaxation, 2 runs (6 steps): 11 s (12 atoms, 224 k-points) and 2.7 min (60 atoms, 48 k-points) on 16 vCPUs (AMD EPYC).", "r²SCAN single point with band energies (12 atoms, 240 k-points, bands at 246 k-points): 12 s on 16 vCPUs (AMD EPYC).", "The learned potential PET-MAD, relaxations of the shaken end members, with the choice of their supercell (60 atoms): 30 s on 4 vCPUs (Intel Xeon).", "icet and the learned potential PET-MAD, search for a special quasirandom structure, and its relaxation to start DFT from (60 atoms): 49 s on 4 vCPUs (Intel Xeon).", "Together these used 2.9 vCPU-hours.", "Its runs, timed or not, include those on its pure end members."]}}